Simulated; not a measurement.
{"formula": "C2H16B9N", "space_group": "P2_1", "property": "refractive index and optical absorption", "method": {"name": "r²SCAN+rVV10 by independent particles, moved to HSE06's gap, without excitons, local fields, phonons or spin–orbit coupling", "program": "dft", "known_error": "In our tests on three crystals of molecules or rare-gas atoms the refractive index was 6 to 9% too high, partly because their relaxed cells are denser than the measured ones."}, "notes": ["The onsets rest on HSE06's gap, which is too narrow in such crystals, and leave out excitons, which lower a real edge and so take back much of that error, or reverse it. In our two tests, that gap lay 0.3 and 0.4 eV above the measured edge of absorption.", "Coordinates of k are in the reciprocal axes of the conventional cell.", "The remaining notes are on the crystal's structure and ground state.", "In a crystal of molecules, the gap in r²SCAN+rVV10 was typically 35 to 45% narrower than by G₀W₀ in our tests."], "values": {"refractive_index_at_long_wavelengths": 1.81, "electronic_permittivity": 3.26, "refractive_index_at_589_nm": 1.85, "refractive_index_at_589_nm_by_polarisation": {"at 26° from a": 1.72, "along b": 1.81, "at 26° from c": 2.01}, "birefringence_at_long_wavelengths": 0.247, "birefringence_at_589_nm": 0.286, "abbe_number": 26, "onset_of_direct_absorption_at_1_per_μm_eV": 4.58, "onset_above_band_gap_eV": 0.05, "onset_of_direct_absorption_at_10_per_μm_eV": 4.73, "direct_absorption_at_589_nm_per_μm": 0, "efficiency_of_an_ideal_solar_cell_0.5_μm_thick_by_direct_absorption_percent": 0.0}, "structure": {"cell": {"a": 5.502, "b": 8.905, "c": 9.754, "beta": 90.32}, "sites": [["C", "2a", 0.0124, -0.0002, 0.1721], ["C", "2a", 0.1161, 0.5, 0.7011], ["H", "2a", 0.0596, -0.0027, 0.631], ["H", "2a", 0.0682, 0.1143, 0.147], ["H", "2a", 0.1054, 0.4562, 0.9092], ["H", "2a", 0.1063, 0.6674, 0.1105], ["H", "2a", 0.0954, 0.3444, 0.1083], ["H", "2a", 0.1721, 0.9276, 0.1816], ["H", "2a", 0.1865, 0.7769, 0.4001], ["H", "2a", 0.2373, 0.2218, 0.3936], ["H", "2a", 0.2761, 0.1495, 0.7796], ["H", "2a", 0.3187, 0.9343, 0.8043], ["H", "2a", 0.4039, 0.7192, 0.8476], ["H", "2a", 0.4326, 0.0152, 0.9899], ["H", "2a", 0.4352, 1.0031, 0.5167], ["H", "2a", 0.443, 0.8207, 0.6591], ["H", "2a", 0.4719, 0.2032, 0.6453], ["H", "2a", 0.4863, 0.3178, 0.8373], ["B", "2a", 0.1455, 0.5011, 0.3304], ["B", "2a", 0.2393, 0.4038, 0.1822], ["B", "2a", 0.2418, 0.6048, 0.1872], ["B", "2a", 0.2955, 0.6709, 0.3582], ["B", "2a", 0.3155, 0.337, 0.3505], ["B", "2a", 0.3503, 0.5046, 0.4655], ["B", "2a", 0.4966, 0.5084, 0.1247], ["B", "2a", 0.4818, 0.1974, 0.7833], ["B", "2a", 0.4776, 0.8293, 0.7931], ["N", "2a", 0.2189, 0.5006, 0.5991]], "relaxed_in": "r²SCAN+rVV10", "starting_structure": "a measured one from the Crystallography Open Database"}, "ground_state": {"method": "r²SCAN+rVV10", "program": "dft", "energy_above_hull_meV_per_atom": 172, "magnetic_order": "none"}, "notes_on_the_results": {"notes": ["Every transition is moved up by 0.70 eV, which makes the least direct gap 4.58 eV, as in HSE06. The band gap in HSE06 is 4.53 eV, and without phonons nothing is absorbed between the two.", "The transition across r²SCAN+rVV10's least direct gap, at a point near k = (0.46, 0, 0.41), is allowed: its Kane energy 2|p|²/m is 1.03 eV, as a mean over polarisations.", "Some polarisation reaches 1 per μm at 4.58 eV, and at 4.82 eV all of them do, a spread of 0.25 eV. The first polarisation lies at 31° from c and the last at 27° from a, 86° apart.", "Up to 12 eV, the mean ε₂, smoothed by 0.1 eV, has 5 peaks, of which the lowest in energy and the most prominent are 4.0 at 5.0 eV, 2.5 at 6.8 eV, 3.8 at 9.1 eV and 4.6 at 10.9 eV."]}, "run_times": {"this_property": ["HSE06 single point with band energies (56 atoms, 18 k-points, bands at 7 k-points): 30 s on 16 vCPUs (AMD EPYC).", "r²SCAN+rVV10 single point with independent-particle optics (56 atoms, 40 k-points, 180 bands, k·p interpolation between the k-points): 38 s on 16 vCPUs (AMD EPYC).", "r²SCAN+rVV10 single point with independent-particle optics (56 atoms, 40 k-points, 1 k-point for the optics, 81 empty bands): 30 s on 16 vCPUs (AMD EPYC).", "Together these used 26 vCPU-minutes."]}}